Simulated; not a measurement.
{"formula": "LiGaSnF6", "space_group": "P312", "property": "Bader charges", "method": {"name": "r²SCAN, with Bader's analysis of the density", "program": "our DFT code", "known_error": "In our tests on over 100 crystals, our DFT code's and VASP's mean charges of an element differed by 0.01 e in the median, and by about 0.3 e at most, in perchlorates, where our DFT code's match a calculation with all the electrons."}, "notes": ["A Bader charge is not an oxidation state: in a salt it's usually smaller, and in an alloy it also counts how the atoms share the space.", "Our own script averages the atoms' charges, and gives any maximum of the density on a bond between two like atoms of a non-metal or metalloid to those atoms.", "The values leave out spin–orbit coupling.", "The remaining notes are on the crystal's structure and ground state.", "The gap of a halide in r²SCAN is typically 25 to 35% too narrow, by our tests."], "values": {"mean_charges_e": {"Li": 0.92, "Ga": 2.19, "Sn": 1.72, "F": -0.8}, "mean_basin_volumes_Å3": {"Li": 2.9, "Ga": 6.5, "Sn": 20.0, "F": 14.8}}, "structure": {"cell": {"a": 5.148, "c": 5.148}, "sites": [["Li", "1a", 0, 0, 0], ["Ga", "1c", "1/3", "2/3", 0], ["Sn", "1f", "2/3", "1/3", 0.5], ["F", "6l", 0.043, 0.3505, 0.2082]], "relaxed_in": "r²SCAN", "starting_structure": "a calculated one from the Alexandria database"}, "ground_state": {"method": "r²SCAN", "program": "our DFT code", "energy_above_hull_meV_per_atom": 23, "magnetic_order": "none"}, "run_times": {"this_property": ["Our DFT code, r²SCAN single point with Bader charges (9 atoms, 7×7×7 k-mesh): 7 s on 4 vCPUs (AMD EPYC)."]}}